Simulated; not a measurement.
{"formula": "Ca4In2Ga", "space_group": "R-3m", "property": "electric field gradients and quadrupole couplings", "method": {"name": "r²SCAN", "program": "dft", "known_error": "In our tests on 74 crystals, 83 quadrupole couplings of various elements lay typically 10% from the measured ones, and within 25% four times in five, though small ones can be far off."}, "notes": ["The gradients are for atoms at rest. Vzz is the tensor's principal value of largest size. A coupling is the size of eQVzz/h, for the isotope's tabulated quadrupole moment Q (Stone, IAEA, INDC(NDS)-0833, 2021). A site's number counts its element's sites in the structure's order.", "Spin–orbit coupling is left out, which can move the gradients at and beside In. In our tests it moved some heavy elements' by next to nothing, and Bi's in Bi₂Se₃ by over half."], "caution": "Some of these results are doubtful; see the notes after them.", "structure": {"cell": {"a": 5.327, "c": 26.39}, "sites": [["Ca", "6c", 0, 0, 0.1236], ["Ca", "6c", 0, 0, 0.3735], ["In", "6c", 0, 0, 0.2509], ["Ga", "3a", 0, 0, 0]], "relaxed_in": "r²SCAN", "starting_structure": "a calculated one from the Alexandria database"}, "values": {"sites": {"Ca1": {"Vzz_1e21_V_per_m2": -0.89, "asymmetry": 0.0, "isotope": "43Ca", "quadrupole_coupling_size_MHz": 0.876, "highest_NQR_line_MHz": 0.188}, "Ca2": {"Vzz_1e21_V_per_m2": 0.83, "asymmetry": 0.0, "isotope": "43Ca", "quadrupole_coupling_size_MHz": 0.822, "highest_NQR_line_MHz": 0.176}, "In": {"Vzz_1e21_V_per_m2": -0.54, "asymmetry": 0.0, "isotope": "115In", "quadrupole_coupling_size_MHz": 10.1, "highest_NQR_line_MHz": 1.68}, "Ga": {"Vzz_1e21_V_per_m2": 0.61, "asymmetry": 0.0, "Vzz_axis": "along c (towards a neighbouring Ca)", "isotope": "69Ga", "quadrupole_coupling_size_MHz": 2.52, "highest_NQR_line_MHz": 1.26}}}, "ground_state": {"method": "r²SCAN", "program": "dft", "energy_above_hull_meV_per_atom": 93, "magnetic_order": "none"}, "notes_on_the_results": {"notes": ["By Löwdin's projections, Ga's p orbital along the axis of Vzz holds 0.73 electrons, and the two across it 0.73 each on average. These counts move charge from anions to cations, so they compare only between sites with like neighbours, and to about 0.03 electron. In our tests an imbalance of under 0.2 electron followed the gradient poorly.", "At Ca1, Ca2 and In, a coarser mesh of k-points may change the gradient by up to a quarter, or by 0.04 × 10²¹ V/m² where it is small."]}, "run_times": {"this_property": ["r²SCAN single point with electric field gradients (7 atoms, 2,048 k-points): 18 s on 16 vCPUs (Intel Xeon).", "r²SCAN single point with electric field gradients (7 atoms, 864 k-points): 24 s on 4 vCPUs (Intel Xeon).", "r²SCAN single point (7 atoms, 500 k-points): 25 s on 4 vCPUs (Intel Xeon).", "Together these used 8.1 vCPU-minutes."]}}